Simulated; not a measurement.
{"formula": "TlSrNbS4", "space_group": "P2_1/m", "property": "spin–orbit splittings at the band edges", "method": {"name": "r²SCAN with spin–orbit coupling", "program": "dft", "known_error": "In our tests on 11 semiconductors with no atom heavier than tellurium, r²SCAN's split-off energies were typically 5% under the measured ones (in Carrier and Wei, arXiv:cond-mat/0403409), while its gaps are usually too narrow, and its spin splittings have had only one test against measurement (Sakano et al., arXiv:1205.3005)."}, "notes": ["The bands, and so the gap, were made self-consistent with spin–orbit coupling, with no atom moved.", "The crystal has an inversion, which with time reversal keeps every level twofold, so no band's spins are split.", "Coordinates of k are in the reciprocal axes of the conventional cell.", "The remaining notes are on the crystal's structure and ground state.", "The gap in r²SCAN+rVV10 is typically 20 to 30% too narrow, by our tests."], "values": {"r²SCAN_gap_without_the_coupling_eV": 2.39, "r²SCAN_gap_with_the_coupling_eV": 2.38, "valence_top_at": "near k = (0.17, 0, 0)", "conduction_bottom_at": "Γ", "valence_spin_splitting_meV": 0, "valence_spin_splitting_coefficient_α_eV_Å": 0, "conduction_spin_splitting_meV": 0, "conduction_spin_splitting_coefficient_α_eV_Å": 0}, "structure": {"cell": {"a": 7.018, "b": 6.798, "c": 8.608, "beta": 107.69}, "sites": [["Tl", "2e", 0.2279, 0.25, 0.4348], ["Sr", "2e", 0.2653, 0.25, 0.9425], ["Nb", "2e", 0.7138, 0.25, 0.8084], ["S", "2e", 0.9059, 0.25, 0.0735], ["S", "2e", 0.9083, 0.25, 0.6402], ["S", "4f", 0.4997, 0.01, 0.2365]], "relaxed_in": "r²SCAN+rVV10", "starting_structure": "a calculated one from the Alexandria database"}, "ground_state": {"method": "r²SCAN+rVV10", "program": "dft", "energy_above_hull_meV_per_atom": 27, "magnetic_order": "none"}, "notes_on_the_results": {"notes": ["Without the coupling, neither edge is a threefold level that lies clear of the other bands, so no split-off energy is given."]}, "run_times": {"this_property": ["r²SCAN single point, 2 runs (14 atoms): 21 s (24 k-points) and 31 s (96 k-points) on 4 vCPUs (Intel Xeon).", "r²SCAN single point with band energies (14 atoms, 24 k-points, bands at 75 k-points): 16 s on 16 vCPUs (Intel Xeon).", "r²SCAN single point with band energies (14 atoms, 24 k-points, bands at 27 k-points): 27 s on 4 vCPUs (Intel Xeon).", "r²SCAN+SOC single point with band energies (14 atoms, 24 k-points, with a search for the band edges over many further k-points): 23 s on 16 vCPUs (Intel Xeon).", "Together these used 16 vCPU-minutes."]}}